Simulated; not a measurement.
{"formula": "C22H30CoN12O8", "space_group": "P-1", "property": "magnetic ordering temperature, exchange couplings and magnons", "method": {"name": "r²SCAN+rVV10 fit to collinear orders' energies, with a classical Monte Carlo", "program": "The DFT code and UppASD 6.0.2", "known_error": "On insulators in our tests, it came within a quarter of the measured ordering temperature for 8 of 17, and was mostly too high."}, "notes": ["These values belong to the calculated collinear order, which may well not be the real one, and another order would have others.", "The couplings are from the energies of collinear orders, with the relaxed crystal held. 12 runs were made, in cells of up to 146 atoms. The k-meshes have 8 to 12 points.", "The Curie–Weiss temperature is much rougher than an ordering temperature, and can have the wrong sign where couplings compete.", "With the same couplings, quantum spins S would have mean-field and Curie–Weiss temperatures (S + 1)/S times as large as these classical ones.", "The remaining notes are on the crystal's structure and ground state.", "Without a U, the gap in r²SCAN+rVV10 of a compound with moments on an open d shell can be several times too narrow.", "r²SCAN+rVV10 can choose the wrong magnetic order, or give one to a crystal that really has none."], "caution": "Some of these results are doubtful; see the notes after them.", "structure": {"cell": {"a": 8.326, "b": 8.747, "c": 9.669, "alpha": 84.87, "beta": 86.27, "gamma": 67.52}, "sites": [["Co", "1a", 0, 0, 0], ["C", "2i", 0.0589, 0.3556, 0.6326], ["C", "2i", 0.1361, 0.6352, 0.9542], ["C", "2i", 0.1929, 0.1969, 0.4295], ["C", "2i", 0.2267, 0.4657, 0.9748], ["C", "2i", 0.2795, 0.6877, 0.1285], ["C", "2i", 0.3346, 0.7335, 0.4903], ["C", "2i", 0.3489, 0.4068, 0.0775], ["C", "2i", 0.3519, 0.127, 0.3513], ["C", "2i", 0.3576, 0.3138, 0.5689], ["C", "2i", 0.376, 0.52, 0.1556], ["C", "2i", 0.5004, 0.8476, 0.6186], ["O", "2i", 0.0294, 0.9933, 0.7798], ["O", "2i", 0.0545, 0.1829, 0.4094], ["O", "2i", 0.2107, 0.0694, 0.0091], ["O", "2i", 0.3548, 0.3947, 0.666], ["N", "2i", 0.1605, 0.7453, 0.0299], ["N", "2i", 0.2081, 0.2875, 0.5368], ["N", "2i", 0.3714, 0.9284, 0.7061], ["N", "2i", 0.3946, 0.0285, 0.2434], ["N", "2i", 0.4406, 1.0026, 0.7889], ["N", "2i", 0.4958, 0.7537, 0.5152], ["H", "2i", 0.0175, 0.0651, 0.2781], ["H", "2i", 0.0546, 0.6466, 0.415], ["H", "2i", 0.0427, 0.4813, 0.6523], ["H", "2i", 0.0396, 0.6861, 0.8751], ["H", "2i", 0.0801, 0.2791, 0.7304], ["H", "2i", 0.1521, 0.9639, 0.7464], ["H", "2i", 0.2041, 0.3822, 0.9098], ["H", "2i", 0.2397, 0.8485, 0.4443], ["H", "2i", 0.2745, 0.0424, 0.0964], ["H", "2i", 0.2992, 0.0552, 0.9323], ["H", "2i", 0.2982, 0.78, 0.1862], ["H", "2i", 0.2811, 0.6992, 0.5884], ["H", "2i", 0.3645, 0.6354, 0.4201], ["H", "2i", 0.4249, 0.2753, 0.0932], ["H", "2i", 0.4746, 0.4818, 0.233]], "relaxed_in": "r²SCAN+rVV10", "starting_structure": "a measured one from the Crystallography Open Database"}, "values": {"curie_temperature_K": null}, "ground_state": {"method": "r²SCAN+rVV10", "program": "dft", "energy_above_hull_meV_per_atom": 190, "magnetic_order": "ferromagnetic", "kind_of_order_is_decided_in_this_method": false}, "notes_on_the_results": {"notes": ["The fit is too poor for any of the figures below to be given as a value. Such a misfit comes from couplings of more than two spins, from orbitals that are filled differently in different orders, or from longer couplings than could be fitted.", "They are fitted to E = −Σ J e·e over pairs of unit vectors, so a positive J favours parallel spins. There are 3 couplings, out to 9.7 Å, which take in those of longer bonds. Of the couplings, 2 are too small to tell from none, and taken as none. The fit misses the energies by 0.02 meV per spin, where those energies span 0.06 meV per spin. The spins are Co 3.0 μB, by the orders' net moments.", "The chief couplings in meV, each with the first atom's number of such neighbours: Co–Co −0.01 (2 at 8.75 Å).", "All of one atom's couplings add up to: Co −0.03 meV.", "Cooled in UppASD, the model ends in a spiral or canted state, 0.03 meV per spin below this order. In that state the Co–Co pairs at 8.75 Å that are parallel in this order have a mean cosine of −1.00. The gain is under twice what the fit misses its own energies by, so it doesn't show which state is really lower.", "In a classical Monte Carlo (UppASD) it is disordered even at a twenty-fifth of the 0.12 K of mean field, so no ordering temperature or magnons are given. Its couplings of over a twentieth of the strongest join the spins only into chains. The Curie–Weiss temperature is −0.12 K for these classical spins.", "The remaining notes are on the crystal's structure and ground state.", "Its volume ends 8% smaller than in the measured structure from which it began. The calculation leaves out thermal and zero-point expansion.", "The magnetic order is undecided, since the lowest states are too close to rank with confidence. The spins lie 8.3 Å or more apart and hardly couple, so they would be paramagnetic at all but the lowest temperatures."]}, "run_times": {"this_property": ["r²SCAN+rVV10 single point, 12 runs (146 atoms, spin-polarised): from 31 s to 1.9 min (both of those: 12 k-points) on 16 vCPUs (Intel Xeon), summing to 11 min.", "UppASD, classical Heisenberg Monte Carlo temperature scan with the model's ground state (1 spin and 1 coupling per cell, supercells of some thousands of spins): 13 s on 16 vCPUs (AMD EPYC).", "Together these used 3.0 vCPU-hours."]}}